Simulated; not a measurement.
{"series": "on amorphous InGaZnO₄ with 6.9 OH per nm²: TiL₄ binds at O–H and loses L as HL", "what_changes": "the ligand L", "about": "These values are gathered from the members' own records, and the series may have further members that aren't given here. A pair of members is compared in the methods that have both. The methods disagree on it if two put it in opposite orders, each by more than any stated margin, and it's otherwise too close to tell if one is within that margin. Signs are counted likewise. A percentage is null where the mean size is within the margin. Agreement between methods doesn't show that they're right.", "quantities": [{"quantity": "the saddle's energy from the gas, in eV", "methods_and_checks": ["Plane-wave PAW DFT on slabs in the DFT code, with no zero-point terms. A learned potential proposed the structures, r²SCAN+rVV10 converged them, and any other method is a single point on those. This sort of step missed our check against measurements. Against 4 measured apparent activation energies, of silanes with silica's OH and of water with Al–CH₃, with zero-point terms added, r²SCAN+rVV10 was off by 0.27 eV on average (31% of their mean size), and too low in 2. On the same structures the error was 0.26 eV (30%) in HSE06-D3(BJ), 0.28 eV (33%) in rev-vdW-DF2, 0.48 eV (56%) in RPBE. Of 5 differences over 0.3 eV between those cases, r²SCAN+rVV10 had the right sign in 3, and was off by 0.45 eV (55%) on average. One reference was measured in supercritical CO₂, and one is our slope through two measured rates. No barrier of a metal precursor, or on a nitride, was checked. As a rough test of energies, one molecule's ligand exchanges in r²SCAN+rVV10 released this share of a whole cycle's measured heat, which includes the film's condensation: 72% for Al₂O₃. RPBE has no dispersion term, so can put a state that dispersion binds, as it does a large adsorbed molecule, far too high. The methods' agreement is therefore also counted without it."], "members": [{"member": "Cl", "note": "Its own record lists a doubt. It lies at whichever site of one amorphous patch its own search chose, so a difference from another member can be that of their sites.", "r²SCAN+rVV10": -1.26, "HSE06-D3(BJ)": -1.24, "rev-vdW-DF2": -0.72, "RPBE": 1.29, "ωB97M-V": -1.19}, {"member": "NMe₂", "note": "Its own record lists a doubt. It lies at whichever site of one amorphous patch its own search chose, so a difference from another member can be that of their sites.", "r²SCAN+rVV10": -2.1, "HSE06-D3(BJ)": -1.96, "rev-vdW-DF2": -1.79, "RPBE": 0.44}], "agreement": {"margin": 0.03, "all methods but RPBE": {"on_each_member's_sign": {"agree": 2, "disagree": 0}, "on_each_pair's_order": {"agree": 1, "disagree": 0}}, "all methods": {"on_each_member's_sign": {"agree": 0, "disagree": 2}, "on_each_pair's_order": {"agree": 1, "disagree": 0}}, "HSE06-D3(BJ) against r²SCAN+rVV10": {"on_each_member's_sign": {"agree": 2, "disagree": 0}, "on_each_pair's_order": {"agree": 1, "disagree": 0}, "mean_difference": 0.08, "mean_absolute_difference_as_percent_of_the_mean_size": 4.8, "mean_absolute_difference_in_changes_between_members_as_percent_of_their_mean_size": 14.3}, "rev-vdW-DF2 against r²SCAN+rVV10": {"on_each_member's_sign": {"agree": 2, "disagree": 0}, "on_each_pair's_order": {"agree": 1, "disagree": 0}, "mean_difference": 0.425, "mean_absolute_difference_as_percent_of_the_mean_size": 25.3, "mean_absolute_difference_in_changes_between_members_as_percent_of_their_mean_size": 27.4}, "RPBE against r²SCAN+rVV10": {"on_each_member's_sign": {"agree": 0, "disagree": 2}, "on_each_pair's_order": {"agree": 1, "disagree": 0}, "mean_difference": 2.54, "mean_absolute_difference_as_percent_of_the_mean_size": 151.5, "mean_absolute_difference_in_changes_between_members_as_percent_of_their_mean_size": 1.2}}}, {"quantity": "the reaction energy, in eV", "methods_and_checks": ["Plane-wave PAW DFT on slabs in the DFT code, with no zero-point terms. A learned potential proposed the structures, r²SCAN+rVV10 converged them, and any other method is a single point on those. This sort of step missed our check against measurements. Against 4 measured apparent activation energies, of silanes with silica's OH and of water with Al–CH₃, with zero-point terms added, r²SCAN+rVV10 was off by 0.27 eV on average (31% of their mean size), and too low in 2. On the same structures the error was 0.26 eV (30%) in HSE06-D3(BJ), 0.28 eV (33%) in rev-vdW-DF2, 0.48 eV (56%) in RPBE. Of 5 differences over 0.3 eV between those cases, r²SCAN+rVV10 had the right sign in 3, and was off by 0.45 eV (55%) on average. One reference was measured in supercritical CO₂, and one is our slope through two measured rates. No barrier of a metal precursor, or on a nitride, was checked. As a rough test of energies, one molecule's ligand exchanges in r²SCAN+rVV10 released this share of a whole cycle's measured heat, which includes the film's condensation: 72% for Al₂O₃. RPBE has no dispersion term, so can put a state that dispersion binds, as it does a large adsorbed molecule, far too high. The methods' agreement is therefore also counted without it."], "members": [{"member": "Cl", "note": "Its own record lists a doubt. It lies at whichever site of one amorphous patch its own search chose, so a difference from another member can be that of their sites.", "r²SCAN+rVV10": -1.23, "HSE06-D3(BJ)": -1.31, "rev-vdW-DF2": -0.9, "RPBE": 0.14, "ωB97M-V": -1.32}, {"member": "NMe₂", "note": "Its own record lists a doubt. It lies at whichever site of one amorphous patch its own search chose, so a difference from another member can be that of their sites.", "r²SCAN+rVV10": -2.29, "HSE06-D3(BJ)": -2.23, "rev-vdW-DF2": -2.01, "RPBE": -0.71}], "agreement": {"margin": 0.03, "all methods but RPBE": {"on_each_member's_sign": {"agree": 2, "disagree": 0}, "on_each_pair's_order": {"agree": 1, "disagree": 0}}, "all methods": {"on_each_member's_sign": {"agree": 1, "disagree": 1}, "on_each_pair's_order": {"agree": 1, "disagree": 0}}, "HSE06-D3(BJ) against r²SCAN+rVV10": {"on_each_member's_sign": {"agree": 2, "disagree": 0}, "on_each_pair's_order": {"agree": 1, "disagree": 0}, "mean_difference": -0.01, "mean_absolute_difference_as_percent_of_the_mean_size": 4.0, "mean_absolute_difference_in_changes_between_members_as_percent_of_their_mean_size": 13.2}, "rev-vdW-DF2 against r²SCAN+rVV10": {"on_each_member's_sign": {"agree": 2, "disagree": 0}, "on_each_pair's_order": {"agree": 1, "disagree": 0}, "mean_difference": 0.305, "mean_absolute_difference_as_percent_of_the_mean_size": 17.3, "mean_absolute_difference_in_changes_between_members_as_percent_of_their_mean_size": 4.7}, "RPBE against r²SCAN+rVV10": {"on_each_member's_sign": {"agree": 1, "disagree": 1}, "on_each_pair's_order": {"agree": 1, "disagree": 0}, "mean_difference": 1.48, "mean_absolute_difference_as_percent_of_the_mean_size": 83.8, "mean_absolute_difference_in_changes_between_members_as_percent_of_their_mean_size": 19.8}}}]}